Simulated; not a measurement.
{"formula": "Cu3SbS4", "space_group": "Pmn2_1", "property": "lattice thermal conductivity", "of": {"temperature_K": 300}, "method": {"name": "the phonons' Boltzmann equation with three-phonon, four-phonon and isotope scattering but none by electrons, and wave-like tunnelling between branches, on forces from r²SCAN", "program": "The DFT code, phono3py 4.13 and FourPhonon 1.3, with our own scripts for the force constants", "known_error": "In our test of r²SCAN near 300 K on 44 crystals that are bonded in three dimensions, it lay typically 13% above single crystals' measured values and 50% above polycrystals', and one in ten was off by a factor of 2. None of those was a metal or a magnet, or held hydrogen."}, "notes": ["The crystal is taken as perfectly ordered, and any mixing of its elements on one kind of site, as in a solid solution, would usually lower the conductivity, and greatly if their masses differ widely.", "The conductivity is a mean over directions, for the perfect lattice as it is at 0 K, whether or not that survives to this temperature.", "The force constants were fitted to the forces in 86 randomly displaced supercells, without the long-range forces of Born charges, which need a gap.", "In r²SCAN the crystal has no gap, or one of under 0.1 eV. Heat that electrons carry, which is most of a good metal's, is left out, and so is their scattering of phonons. In our test, InAs, InSb and black phosphorus, whose calculated gaps are under 0.1 eV, came within 13% of their measured conductivities. Cu, TiC and θ-TaN came within 15% of the lattice's part in published calculations that have that scattering, but W was 4 times as high. Al was about 2 to 3.5 times as high as published even without it. TiN, HfN, TaC and NbC, which were checked for their high values, were 4 to 9 times as high as published lattice parts.", "The strongest bonds set the cubic forces' share, which says little of a loosely held atom.", "The carriers' medians are weighted by the heat that each mode carries, and that of the free path needn't be the product of the other two. These medians follow whichever modes still carry the heat, so more scattering can raise them.", "Branches are counted from the lowest at each wavevector.", "The phonons' mesh has 441 wavevectors, and a listed mode's share of the heat is that of all its equivalent wavevectors together. The modes nearest Γ also stand for the longer waves that the mesh misses, so their shares, and those of the lowest frequencies, depend on the mesh. The four-phonon rates are sampled at random, so the lifetime and share of a mode that is scattered mostly that way can be far off.", "Tunnelling between branches is in the conductivity, and is left out of the shares of the heat and of the medians.", "The grains' walls are taken to scatter every phonon. The values by axis within one grain have the bulk crystal's tunnelling.", "An element's sites are numbered in the order in which the structure lists them.", "The heat capacity and the diffusivity too are the vibrations' alone.", "The supercells' electrons are smeared by 0.2 eV, which weakens any anomaly that comes from the Fermi surface.", "Wavevectors q are in the reciprocal axes of the conventional cell.", "The values leave out spin–orbit coupling.", "The remaining notes are on the crystal's structure and ground state.", "A real form can lie above another if it is made at high pressure or temperature. DFT can also misrank two forms, as r²SCAN puts rutile above anatase, and hcp Co above bcc.", "r²SCAN puts Cu's and Ag's filled d levels too high, so such a compound's gap is typically 0.6 to 1.1 eV too narrow, and can close."], "caution": "The crystal's structure or ground state is in some doubt; see the notes after the results.", "values": {"conductivity_W_per_m_K": 5.5, "conductivity_by_axis_W_per_m_K": {"a": 5.6, "b": 5.2, "c": 5.6}, "isotopically_pure_conductivity_W_per_m_K": 5.5, "conductivity_in_100_nm_grains_W_per_m_K": 2.9, "conductivity_by_axis_within_one_100_nm_grain_W_per_m_K": {"a": 2.9, "b": 2.7, "c": 3.0}, "frequency_below_which_heat_is_carried_in_100_nm_grains_cm-1": {"50%": 50, "90%": 102}, "percent_of_heat_by_the_lowest_three_branches_in_100_nm_grains": 65, "lattice_thermal_diffusivity_mm2_per_s": 2.8, "isochoric_heat_capacity_MJ_per_m3_K": 1.97, "heat_carriers": {"median_free_path_nm": 98, "median_speed_km_per_s": 2.3, "median_lifetime_ps": 39, "percent_of_heat_capacity_that_carries_half_the_heat": 0.51}, "frequency_below_which_heat_is_carried_cm-1": {"50%": 39, "90%": 83}, "percent_of_heat_by_frequency_cm-1": {"0 to 40": 51, "40 to 60": 29, "60 to 80": 9, "80 to 100": 5, "100 to 120": 4, "over 120": 3}, "percent_of_heat_by_branch": {"1": 28, "2": 27, "3": 26, "4": 2, "5": 1, "6": 3, "7 to 48": 14}, "modes_that_carry_the_most_heat": [{"branch": 3, "at": "q = (1/7, 0, 0)", "equivalent_wavevectors": 2, "frequency_cm-1": 31, "speed_km_per_s": 4.7, "lifetime_ps": 110, "percent_of_heat": 5.0}, {"branch": 3, "at": "q = (0, 0, 1/9)", "equivalent_wavevectors": 2, "frequency_cm-1": 33, "speed_km_per_s": 5.5, "lifetime_ps": 77, "percent_of_heat": 4.3}, {"branch": 3, "at": "q = (0, 1/7, 0)", "equivalent_wavevectors": 2, "frequency_cm-1": 36, "speed_km_per_s": 4.7, "lifetime_ps": 72, "percent_of_heat": 4.0}, {"branch": 3, "at": "q = (1/7, 0, 1/9)", "equivalent_wavevectors": 4, "frequency_cm-1": 42, "speed_km_per_s": 4.7, "lifetime_ps": 44, "percent_of_heat": 3.4}, {"branch": 3, "at": "q = (0, 1/7, 1/9)", "equivalent_wavevectors": 4, "frequency_cm-1": 45, "speed_km_per_s": 4.6, "lifetime_ps": 31, "percent_of_heat": 2.5}, {"branch": 2, "at": "q = (1/7, 1/7, 1/9)", "equivalent_wavevectors": 8, "frequency_cm-1": 31, "speed_km_per_s": 2.6, "lifetime_ps": 52, "percent_of_heat": 2.3}, {"branch": 1, "at": "q = (1/7, 1/7, 1/9)", "equivalent_wavevectors": 8, "frequency_cm-1": 27, "speed_km_per_s": 2.3, "lifetime_ps": 67, "percent_of_heat": 2.3}, {"branch": 3, "at": "q = (1/7, 1/7, 0)", "equivalent_wavevectors": 4, "frequency_cm-1": 46, "speed_km_per_s": 4.4, "lifetime_ps": 26, "percent_of_heat": 2.0}], "heat_capacity_weighted_anharmonic_linewidth_percent_of_frequency": 2.7, "cubic_forces_at_classical_thermal_displacements_percent_of_harmonic": 25, "four_phonon_percent_of_heat_carrying_phonons_scattering": 17, "tunnelling_percent_of_conductivity": 4}, "measured": ["Measured on Cu3SbS4 (I-42m): thermal conductivity 2.7 W/(m K) (300 K).", "Measured on Cu3SbS4 (I-42m): thermal conductivity 3.96 W/(m K) (polycrystal, 300 K).", "Measured on Cu3SbS4 (famatinite, I-42m): thermal conductivity 2.7 W/(m K) (300 K).", "Measured on Cu3SbS4 (I-42m): thermal conductivity 3.4 W/(m K) (polycrystal, 98% dense, 300 K, laser flash)."], "structure": {"cell": {"a": 7.551, "b": 6.544, "c": 6.266}, "sites": [["Cu", "2a", 0, 0.1664, 0], ["Cu", "4b", 0.2514, 0.3316, 0.499], ["Sb", "2a", 0, 0.8333, 0.5026], ["S", "2a", 0, 0.1802, 0.6356], ["S", "2a", 0, 0.8324, 0.1145], ["S", "4b", 0.2388, 0.3428, 0.1352]], "relaxed_in": "r²SCAN", "starting_structure": "a calculated one from the Materials Project"}, "ground_state": {"method": "r²SCAN", "program": "dft", "energy_above_hull_meV_per_atom": 21, "magnetic_order": "none"}, "notes_on_the_results": {"notes": ["The conductivity would be 21% higher without four-phonon scattering, and unchanged in the relaxation-time approximation.", "Our own correction for the longest sound waves, which phono3py's mesh samples poorly, gives 17% of the conductivity.", "Tunnelling isn't calculated again for the mean values without four-phonon scattering, with one isotope of each element and in grains, but is held at 0.21 W/(m K).", "By the fitted force constants, the lowest optical mode at Γ is 55 cm⁻¹, moving the atoms mostly along a, with 56% of its kinetic energy on Sb, 23% on S (22% on S3) and 22% on Cu (20% on Cu1); and the lowest mode of the waves that double the cell, at q = (0, 1/2, 0), is 46 cm⁻¹, moving the atoms mostly along a, with 52% of its kinetic energy on Cu (41% on Cu2 and 11% on Cu1), 26% on S (11% on S3) and 22% on Sb.", "A separate calculation of its harmonic spectrum, by frozen waves, found no imaginary mode at its own wavevectors.", "The remaining notes are on the crystal's structure and ground state.", "Another structure of this formula, a measured one (COD 9011133) in space group I-42m, lies 7 meV per atom below the crystal."]}, "run_times": {"this_property": ["Drawing of randomly displaced supercells: 2 s on 4 vCPUs (Intel Xeon).", "r²SCAN single point, 90 runs: from 24 s (48 atoms, 24 k-points) to 2.1 min (80 atoms, 18 k-points) on 16 vCPUs, summing to 78 min.", "phono3py and FourPhonon, phonon Boltzmann transport with three-phonon scattering and randomly sampled four-phonon processes, after a fit of force constants to given forces (16 atoms, 441 three-phonon q-points): 3.2 min on 16 vCPUs (Intel Xeon).", "Together these used 22 vCPU-hours."]}}